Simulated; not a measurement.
{"formula": "BiRuTe", "space_group": "P2_1/c", "property": "relaxed structure and formation energy", "method": {"name": "r²SCAN", "program": "dft", "known_error": "On compounds other than oxides and halides in our tests, it missed measured formation enthalpies by 0.06 eV per atom and volumes by 1.6% on average. Its competing phases and elements may have used any of our builds. Put on one zero, their energies agreed within 0.13 meV per atom in nine of ten, but about one magnetic run in fifty ended in another state."}, "notes": ["A learned potential took the relaxation's first steps, and DFT finished it. No distortion of lower symmetry was looked for, except any that an order of spins or orbitals brings, so the crystal may be unstable against one.", "The values with spin–orbit coupling rest on a further run, with no atom moved. All the others leave it out. In our tests on four compounds of Pb, formation energies lay 0.12 eV per atom below measured enthalpies on average without the coupling, and 0.03 below with it.", "The hull is built from a list of measured and predicted phases of these elements, in the same method. Most of those were relaxed by a learned potential and then loosely by DFT, which in a few left the potential's cell as it was.", "In our tests the cohesive energies of 22 transition metals missed by 0.4 eV per atom on average, and a compound carries its elements' errors in proportion.", "Without spin–orbit coupling, which lowers free atoms of Tl, Pb, Bi and Po, the cohesive energy is too high.", "Our list of phases has no other structure of this formula, so none was compared.", "Without spin–orbit coupling, the gap in r²SCAN of a compound of Pb, Bi or Po can be far wider than the real one, as it is in PbTe and Bi₂Te₃."], "caution": "Some of these results are doubtful; see the notes after them.", "values": {"formation_energy_eV_per_atom": -0.219, "energy_above_hull_meV_per_atom": 0, "cohesive_energy_eV_per_atom": 3.84, "band_gap_eV": 0.44, "gap_is_direct": false, "least_direct_gap_eV": 0.69, "density_g_per_cm3": 10.26, "volume_Å3_per_atom": 23.62, "magnetic_order": "none", "formation_energy_with_spin_orbit_eV_per_atom": -0.181, "band_gap_with_spin_orbit_eV": 0.41, "least_direct_gap_with_spin_orbit_eV": 0.54, "dimensions_of_bonding": 3, "is_polar": false, "nearest_neighbours_Å": {"Ru–Te": 2.59, "Bi–Ru": 2.77}, "neighbours": {"Bi": "3 Ru (1 at 2.77, 1 at 2.79 and 1 at 2.80 Å), 3 Te (1 at 3.01, 1 at 3.52 and 1 at 3.55 Å) and 1 Bi at 3.55 Å [4 more Te at 3.82 to 3.93 Å]", "Ru": "3 Te (1 at 2.59, 1 at 2.60 and 1 at 2.62 Å), 3 Bi (1 at 2.77, 1 at 2.79 and 1 at 2.80 Å) and 1 Ru at 3.09 Å", "Te": "3 Ru (1 at 2.59, 1 at 2.60 and 1 at 2.62 Å) and 3 Bi (1 at 3.01, 1 at 3.52 and 1 at 3.55 Å)"}, "lowest_mixture_of_other_formulas": [{"formula": "RuTe2", "space_group": "Pnnm", "share_of_atoms": 0.5, "formation_energy_eV_per_atom": -0.398, "structure_is_from": "the Materials Project"}, {"formula": "Bi", "share_of_atoms": 0.333}, {"formula": "Ru", "share_of_atoms": 0.167}], "energy_above_that_mixture_meV_per_atom": -20}, "structure": {"cell": {"a": 6.806, "b": 6.679, "c": 6.845, "beta": 114.38}, "sites": [["Bi", "4e", 0.1407, 0.143, 0.3797], ["Ru", "4e", 0.286, 0.5067, 0.2963], ["Te", "4e", 0.349, 0.6363, 0.6758]], "relaxed_in": "r²SCAN", "before_relaxation": {"source": "a calculated one, made by putting other elements into a structure from the Materials Project or the Crystallography Open Database and relaxing it with the learned potential PET-OMat", "space_group": "P2_1/c", "cell": {"a": 6.851, "b": 6.732, "c": 6.882, "beta": 114.84}, "sites": [["Bi", "4e", 0.1399, 0.1448, 0.3797], ["Ru", "4e", 0.2878, 0.5065, 0.2982], ["Te", "4e", 0.3491, 0.637, 0.6765]]}}, "notes_on_the_results": {"notes": ["With a gap as narrow as this crystal's, r²SCAN can put the wrong valley lowest, as it does in Ge.", "Through its 3 Te, Bi shares an edge with 1 Bi, and corners with 4 Bi (Bi–Te–Bi 73 to 129°) and 9 Ru. Through its 3 Te, Ru shares an edge with 1 Ru, and corners with 9 Bi and 4 Ru (Ru–Te–Ru 126 to 130°).", "The formation energy is relative to rhombohedral Bi, hcp Ru and trigonal Te.", "The relaxed crystal is itself among the listed phases, one built by analogy with a form of RuSbTe.", "No moments survive from a start with parallel spins.", "The band gap is indirect, from a point near k = (0.56, 0, −0.22) to a point near k = (0.39, 0.46, −0.56). The least direct gap lies at a point near k = (0.4, 0.47, −0.56). Here k is in the reciprocal axes of the conventional cell.", "Spin–orbit coupling changes the gap by at most a third, and on average narrows the direct gaps by under a third of the least one, so the bands are taken not to be inverted by it."]}, "run_times": {"relaxation_and_ground_state": ["The learned potential PET-MAD, first guess at the structure, which DFT may not use (12 atoms): 11 s on 4 vCPUs (AMD EPYC).", "r²SCAN single point, 3 runs (12 atoms): from 13 s (48 k-points) to 20 s (150 k-points) on 4 vCPUs (AMD EPYC), summing to 51 s.", "r²SCAN single point (12 atoms, 192 k-points): 12 s on 16 vCPUs (AMD EPYC).", "r²SCAN relaxation (12 atoms, 72 k-points, 7 steps): 17 s on 16 vCPUs (AMD EPYC).", "r²SCAN single point with band energies, 2 runs (12 atoms, 96 k-points): 11 s (bands at 41 k-points) and 15 s (bands at 150 k-points) on 16 vCPUs (AMD EPYC).", "r²SCAN single point with band energies, 3 runs (12 atoms, 96 k-points): from 18 s (bands at 15 k-points) to 24 s (bands at 29 k-points) on 4 vCPUs (AMD EPYC), summing to 62 s.", "r²SCAN+SOC single point with band energies, 2 runs (12 atoms, 48 k-points): 21 s (bands at 16 k-points) and 23 s (with a search for the band edges over many further k-points) on 16 vCPUs (AMD EPYC).", "Together these used 35 vCPU-minutes."]}}